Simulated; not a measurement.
{"property": "formation energy and charge levels of a defect in a 2D semiconductor or insulator", "host": "monolayer WSe₂ (2H)", "formula": "WSe2", "defect": "Ni on a site of W beside an adatom of H", "symbol": "Ni_W–H_ad", "series": ["Atoms on a site of W, beside an adatom of H, in monolayer WSe₂, with what is put in changing", "Monolayers with Ni on the site of a cation beside H as an adatom, with the host changing"], "method": "Plane-wave PAW DFT in our DFT code, on a free-standing monolayer that repeats only in its plane, with no symmetry and no vibrations. r²SCAN+rVV10 made 110 rough relaxations in a cell of 48 sites at one k-point, from different sites, remade bonds, random moves and net spins, and from the lowest neutral shapes among 120 relaxations in the learned potential PET-MAD and in another. r²SCAN+rVV10 relaxed the lowest few at each charge in the main cell of 108 sites at Γ, and HSE06, which has no dispersion here, relaxed the lowest few of those, and each charge's shape at the next. r²SCAN+rVV10 also tried HSE06's lowest. rev-vdW-DF2 relaxed only r²SCAN+rVV10's lowest, or failing that HSE06's. Each of these three functionals has its own lattice, which is held. Forces were brought under 0.025 eV/Å. The charges from −2 to +2 were tried. The screened hybrid is a single point on HSE06's structure. It is r²SCAN with a share of exact exchange that follows the sheet's calculated screening, from 6% at short range to 100% at long range. Spin–orbit coupling is only in the values that name it, which are single points with any moment along the normal. Each listed charge's lowest state in the main cell was tested by our DFT code's search for lower electronic states. A charged cell is corrected to a lone defect by our own form of the dielectric-slab correction (after Komsa and others, Phys. Rev. X 4, 031044), with r²SCAN+rVV10's static polarisabilities and the far atoms' potentials.", "lab_check_and_known_error": "This kind missed its lab check for levels, sites and ionisation energies, and passed it for the type of doping. The levels were measured by tunnelling in Mo and W dichalcogenides on substrates, while these sheets are free, and are themselves uncertain by 0.1 to 0.35 eV. With spin–orbit shifts added, HSE06's one-electron levels missed 21 measured depths by 0.30 eV on average (14% of the gap, against a mark of 10%), mostly by being shallower, and ordered 87% of clearly different pairs rightly. Its charge transition levels missed 12 by 0.29 eV (15%), the screened hybrid's by 0.27 (14%), and both ordered only 55% rightly. HSE06 had the measured type of doping in 24 of 26 cases, and the site, shape or spin in 10 of 14, some of them measured on thicker crystals, and two hosts' ionisation energies missed by 3% on average. Before doubtful measurements were set aside those were 25 of 29, 10 of 15 and, for three hosts, 6%. No formation energy was checked against a measurement. In r²SCAN+rVV10, and mostly in Mo and W dichalcogenides, a cell about twice as large moved formation energies and levels by 0.02 eV on average (under 1% of the mean energy or gap), though a shallow carrier's can move by 0.2. In that functional VASP repeated 49 formation energies to 0.02 eV on average (0.7% of their mean size), and 99 levels to under 0.01 eV (0.3% of the gap). In 59 cases from across this kind, a search with three times the starts found an HSE06 state that was over 0.1 eV lower (4% of a typical gap) at 10 of 195 charges, by up to 0.85 eV, though at none in a Mo or W dichalcogenide.", "definitions": "A defect counts as named while its guests stay near their sites and no other atom leaves its own by most of a bond. Other defects of the same atoms, such as swaps, weren't searched in full. Charge transition levels are thermodynamic, between the lowest shapes and spins found at each charge, and include the weakly screened energy of charging a sheet in vacuum. Of the band gaps, only the screened hybrid's and G₀W₀'s have that energy too, so a level just beyond another method's edge (a negative depth) can be inside a free sheet's gap. The screened hybrid's depths can be a few tenths of an eV too large, as its gap is mostly wider than G₀W₀'s and lacks spin–orbit coupling. A substrate or a dielectric would narrow the gap, and make donors and acceptors shallower. A carrier spreads over the cell if its mean weight on the outer half of the atoms is over 60% of that on all. A charge that is only such a carrier isn't counted, and a method that doesn't hold a charge has no value for its levels. A defect that is positive at mid-gap acts as a donor, and one that is negative as an acceptor, while a neutral one may still be a deep trap. There two charges are given where a level lies within 0.1 eV, and a neutral defect's spread carrier counts as given up. The screening length is 2π times the in-plane polarisability. One-electron levels are Kohn–Sham eigenvalues above that method's valence band, aligned by the far atoms with no charge correction. They're among the ten bands on either side of the last filled one, less those that spread over the cell. Without spin or spin–orbit coupling each holds two electrons. HSE06's solid reservoirs have r²SCAN+rVV10's cells, which are scaled to its own minimum unless they hold layers, chains or molecules. In a limit that is rich in one of the host's elements, the monolayer sets the other's, and no further compound is considered. A method in which the monolayer is unstable against its elements has no such limits. Heights count from the bent sheet, and nearest atoms are in Å from the defect's middle, with z along the normal. Moments are Hirshfeld's. A small v is a vacancy.", "notes": ["The functionals differ over magnetic metals, and HSE06 suits them least, so formation energies from metallic Ni are less sure, though the levels don't rest on that. In HSE06, r²SCAN+rVV10 and rev-vdW-DF2 that metal has 0.9, 0.7 and 0.6 μB, and a cohesion of 3.4, 4.8 and 4.9 eV an atom.", "Ni_W–H_ad(+1) has another spin within 0.05 eV in HSE06, so its spin is undecided.", "Ni_W–H_ad(+1) has opposed moments in HSE06, which favours them, so it may be a broken-symmetry stand-in for the true spin state. Its largest moment is 0.4 μB there, and 0.4 in r²SCAN+rVV10.", "Ni_W–H_ad(-2) has another spin within 0.05 eV in HSE06, so its spin is undecided.", "In HSE06 the level to the charge +2 lies well inside the valence band, and isn't listed."], "host_values": {"lattice_constants_Å": {"HSE06": [3.287], "r²SCAN+rVV10": [3.299], "rev-vdW-DF2": [3.304]}, "bonds_in_HSE06_Å": {"W–Se": [2.52]}, "band_gap_eV": {"HSE06": 2.08, "screened hybrid": 2.58, "r²SCAN+rVV10": 1.7, "rev-vdW-DF2": 1.6, "r²SCAN+rVV10 with spin–orbit coupling": 1.41, "G₀W₀ from r²SCAN, on HSE06's structure": 2.35}, "valence_band_from_the_vacuum_eV": {"HSE06": -5.47, "screened hybrid": -5.77, "r²SCAN+rVV10": -5.34, "rev-vdW-DF2": -5.31, "r²SCAN+rVV10 with spin–orbit coupling": -5.09}, "static_screening_length_in_r²SCAN+rVV10_Å": 44.1, "formation_energy_eV_per_formula_unit": {"HSE06": -1.94, "r²SCAN+rVV10": -1.62, "rev-vdW-DF2": -1.48}}, "formation_energy_when_neutral_eV": {"from fcc Ni, H₂ gas and bcc W": {"HSE06": 3.46, "r²SCAN+rVV10": 3.22, "rev-vdW-DF2": 3.18}, "on the two limits": "They are lower bounds, since a guest's own compounds with the host's elements may form first, which can raise them by several eV.", "W-rich, with Ni from fcc Ni and H from H₂ gas": {"HSE06": 3.46, "r²SCAN+rVV10": 3.22, "rev-vdW-DF2": 3.18}, "Se-rich, with Ni from fcc Ni and H from H₂ gas": {"HSE06": 1.52, "r²SCAN+rVV10": 1.6, "rev-vdW-DF2": 1.7}}, "energy_to_part_it_into_its_two_neutral_defects_eV": {"HSE06": 2.24, "r²SCAN+rVV10": 2.13, "rev-vdW-DF2": 2.09}, "charge_with_the_Fermi_level_at_mid_gap": {"HSE06": "0", "screened hybrid": "0", "r²SCAN+rVV10": "0", "rev-vdW-DF2": "0"}, "charges_stable_within_the_gap": {"HSE06": [1, 0, -1], "screened hybrid": [1, 0, -1]}, "charge_transition_levels": [{"transition": "(+1/0)", "from_the_vacuum_eV": {"HSE06": -5.06, "screened hybrid": -5.07, "r²SCAN+rVV10": -5.09, "rev-vdW-DF2": -5.19, "r²SCAN+rVV10 with spin–orbit coupling": -5.06}, "above_the_valence_band_eV": {"HSE06": 0.41, "screened hybrid": 0.69, "r²SCAN+rVV10": 0.26, "rev-vdW-DF2": 0.12, "r²SCAN+rVV10 with spin–orbit coupling": 0.03}, "below_the_conduction_band_eV": {"HSE06": 1.66, "screened hybrid": 1.88, "r²SCAN+rVV10": 1.45, "rev-vdW-DF2": 1.48, "r²SCAN+rVV10 with spin–orbit coupling": 1.39}}, {"transition": "(0/-1)", "from_the_vacuum_eV": {"HSE06": -4.26, "screened hybrid": -4.27, "r²SCAN+rVV10": -4.28, "rev-vdW-DF2": -4.33, "r²SCAN+rVV10 with spin–orbit coupling": -4.26}, "above_the_valence_band_eV": {"HSE06": 1.22, "screened hybrid": 1.5, "r²SCAN+rVV10": 1.06, "rev-vdW-DF2": 0.98, "r²SCAN+rVV10 with spin–orbit coupling": 0.83}, "below_the_conduction_band_eV": {"HSE06": 0.86, "screened hybrid": 1.08, "r²SCAN+rVV10": 0.64, "rev-vdW-DF2": 0.62, "r²SCAN+rVV10 with spin–orbit coupling": 0.58}}, {"transition": "(-1/-2)", "from_the_vacuum_eV": {"HSE06": -3.17, "screened hybrid": -3.16, "r²SCAN+rVV10": -3.16, "rev-vdW-DF2": -3.15, "r²SCAN+rVV10 with spin–orbit coupling": -3.15}, "above_the_valence_band_eV": {"HSE06": 2.3, "screened hybrid": 2.61, "r²SCAN+rVV10": 2.18, "rev-vdW-DF2": 2.16, "r²SCAN+rVV10 with spin–orbit coupling": 1.94}, "below_the_conduction_band_eV": {"HSE06": -0.23, "screened hybrid": -0.03, "r²SCAN+rVV10": -0.48, "rev-vdW-DF2": -0.57, "r²SCAN+rVV10 with spin–orbit coupling": -0.53}}], "agreement_of_the_methods": "HSE06, r²SCAN+rVV10 and rev-vdW-DF2 agree on the sign of the formation energy from the elements, and span 0.28 eV, or 8% of the largest. HSE06, screened hybrid, r²SCAN+rVV10 and rev-vdW-DF2 agree on its charge at mid-gap. From the vacuum, the 4 functionals' (+1/0) levels span 0.13 eV, or 6% of HSE06's gap. From the vacuum, the 4 functionals' (0/-1) levels span 0.07 eV, or 3% of HSE06's gap. From the vacuum, the 4 functionals' (-1/-2) levels span 0.02 eV, or 1% of HSE06's gap.", "states": [{"charge": 1, "method": "HSE06", "net_spin_μB": 0, "structure": "One Ni lies 0.19 Å along the normal and 0.60 Å sideways from a site of W, with 5 Se at 2.32 (×2), 2.34 (×2) and 2.52 Å and 2 W at 2.87 Å. From it, that site's other neighbours are 1 Se at 3.30 Å. One H lies 1.22 Å beyond the sheet's outer plane of atoms, leaning from its nearest atom, with 1 Se at 1.48 Å. The Ni and the H are 4.77 Å apart.", "largest_moments_μB": ["W -0.41", "W 0.41", "W -0.31", "W 0.31"], "Bader_charges_e": ["Ni +0.32", "H -0.08"], "one_electron_levels_in_the_gap_eV": {"HSE06": ["0.11: up, filled, 64% on W, 33% on Se", "1.05: up, empty, 63% on W, 32% on Se", "1.17: up, empty, 47% on W, 37% on Se, 15% on Ni", "1.71: up, empty, 56% on Se, 33% on Ni, 11% on W", "0.11: down, filled, 64% on W, 33% on Se", "1.05: down, empty, 63% on W, 32% on Se", "1.17: down, empty, 47% on W, 37% on Se, 15% on Ni", "1.71: down, empty, 56% on Se, 33% on Ni, 11% on W"], "r²SCAN+rVV10 with spin–orbit coupling": ["0.44 (×2): empty", "0.62 (×2): empty", "0.86 (×2): empty"]}, "charge_correction_eV": 0.75, "nearest_atoms": ["Ni -1.55 0.90 -0.18", "H 1.55 -0.90 2.96", "Se 0.69 -0.40 1.87", "Se 0.43 -0.25 -1.22", "Se -1.03 2.57 -1.69", "Se -2.74 -0.39 -1.69", "Se -1.04 2.44 1.50", "Se -2.63 -0.32 1.50", "Se 2.31 -3.27 1.77", "Se 3.99 -0.36 1.77", "W -2.68 3.53 -0.07", "W -4.40 0.56 -0.07", "W 0.65 -2.34 0.15", "W 2.35 0.60 0.15", "W 0.67 3.52 -0.01", "W -2.71 -2.34 -0.01", "Se -4.34 2.50 -1.71", "Se -4.31 2.49 1.59", "Se -1.08 -3.24 1.72", "Se 2.26 2.55 1.72"], "next_states_found": [{"higher_by_eV": {"HSE06": 0.0}, "net_spin_μB": 2, "structure": "One Ni lies 0.19 Å along the normal and 0.60 Å sideways from a site of W, with 5 Se at 2.31 (×2), 2.34 (×2) and 2.51 Å and 2 W at 2.87 Å. From it, that site's other neighbours are 1 Se at 3.30 Å. One H lies 1.21 Å beyond the sheet's outer plane of atoms, leaning from its nearest atom, with 1 Se at 1.48 Å. The Ni and the H are 4.77 Å apart."}, {"higher_by_eV": {"HSE06": 0.22}, "net_spin_μB": 2, "structure": "One Ni lies 0.19 Å along the normal and 0.61 Å sideways from a site of W, with 5 Se at 2.31 (×2), 2.35 (×2) and 2.50 Å and 2 W at 2.87 Å. From it, that site's other neighbours are 1 Se at 3.64 Å. One H lies 1.75 Å along the normal and 0.82 Å sideways from a site of W, with 1 Se at 1.47 Å. The sheet bends by 0.1 Å across the cell. The Ni and the H are 2.45 Å apart."}]}, {"charge": 0, "method": "HSE06", "net_spin_μB": 1, "structure": "One Ni lies 0.19 Å along the normal and 0.63 Å sideways from a site of W, with 5 Se at 2.31 (×2), 2.33 (×2) and 2.50 Å and 3 W at 2.83, 2.86 and 3.41 Å. From it, that site's other neighbours are 1 Se at 3.28 Å. One H lies 1.19 Å beyond the sheet's outer plane of atoms, leaning from its nearest atom, with 1 Se at 1.48 Å. The Ni and the H are 4.74 Å apart.", "largest_moments_μB": ["W 0.37", "W 0.32", "Se 0.07", "W 0.06"], "Bader_charges_e": ["Ni +0.32", "H -0.10"], "one_electron_levels_in_the_gap_eV": {"HSE06": ["0.20: up, filled, 63% on W, 33% on Se", "0.47: up, filled, 62% on W, 34% on Se", "1.33: up, empty, 46% on W, 38% on Se, 16% on Ni", "1.87: up, empty, 55% on Se, 33% on Ni, 13% on W", "0.47: down, filled, 64% on W, 33% on Se", "1.15: down, empty, 63% on W, 32% on Se, 5% on Ni", "1.42: down, empty, 44% on W, 41% on Se, 15% on Ni", "1.86: down, empty, 56% on Se, 33% on Ni, 11% on W"], "r²SCAN+rVV10 with spin–orbit coupling": ["0.06: filled", "0.27 (×2): filled", "0.54: empty", "0.76: empty", "0.84: empty", "1.02 (×2): empty"]}, "nearest_atoms": ["Ni -1.53 0.93 -0.18", "H 1.53 -0.93 2.93", "Se 0.66 -0.43 1.84", "Se 0.40 -0.26 -1.23", "Se -2.68 -0.42 -1.66", "Se -1.01 2.59 -1.71", "Se -2.57 -0.34 1.47", "Se -1.02 2.45 1.50", "Se 2.30 -3.29 1.75", "Se 3.98 -0.39 1.76", "W -2.66 3.53 -0.08", "W -4.37 0.52 -0.07", "W 2.34 0.57 0.13", "W 0.60 -2.38 0.14", "W -2.63 -2.40 0.01", "W 0.68 3.51 -0.02", "Se -4.31 2.47 -1.71", "Se -4.28 2.46 1.58", "Se -1.06 -3.31 1.75", "Se 2.26 2.52 1.71"], "next_states_found": [{"higher_by_eV": {"HSE06": 0.07}, "net_spin_μB": 3, "structure": "One Ni lies 0.17 Å along the normal and 0.62 Å sideways from a site of W, with 5 Se at 2.33 (×4) and 2.62 Å and 4 W at 2.85 (×2) and 3.43 (×2) Å. From it, that site's other neighbours are 1 Se at 3.30 Å. One H lies 1.20 Å beyond the sheet's outer plane of atoms, leaning from its nearest atom, with 1 Se at 1.48 Å. The Ni and the H are 4.77 Å apart."}, {"higher_by_eV": {"HSE06": 0.24}, "net_spin_μB": 1, "structure": "One Ni lies 0.19 Å along the normal and 0.64 Å sideways from a site of W, with 5 Se at 2.31 (×2), 2.34 (×2) and 2.48 Å and 3 W at 2.83, 2.86 and 3.40 Å. From it, that site's other neighbours are 1 Se at 3.62 Å. One H lies 1.73 Å along the normal and 0.78 Å sideways from a site of W, with 1 Se at 1.48 Å. The Ni and the H are 2.43 Å apart."}]}, {"charge": -1, "method": "HSE06", "net_spin_μB": 0, "structure": "One Ni lies 0.20 Å along the normal and 0.65 Å sideways from a site of W, with 5 Se at 2.30 (×2), 2.32 (×2) and 2.47 Å and 2 W at 2.83 Å. From it, that site's other neighbours are 1 Se at 3.26 Å. One H lies 1.17 Å beyond the sheet's outer plane of atoms, leaning from its nearest atom, with 1 Se at 1.49 Å. The Ni and the H are 4.74 Å apart.", "Bader_charges_e": ["Ni +0.33", "H -0.11"], "one_electron_levels_in_the_gap_eV": {"HSE06": ["0.50: filled, 65% on W, 32% on Se", "0.67: filled, 61% on W, 34% on Se, 5% on Ni", "1.59: empty, 42% on W, 41% on Se, 17% on Ni", "2.04: empty, 54% on Se, 32% on Ni, 15% on W"], "r²SCAN+rVV10 with spin–orbit coupling": ["0.31 (×2): filled", "0.47 (×2): filled", "0.98 (×2): empty", "1.19 (×2): empty"]}, "charge_correction_eV": 0.73, "nearest_atoms": ["Ni -1.55 0.89 -0.20", "H 1.55 -0.89 2.91", "Se 0.67 -0.39 1.82", "Se 0.40 -0.23 -1.23", "Se -0.96 2.55 -1.68", "Se -2.69 -0.44 -1.69", "Se -0.98 2.40 1.47", "Se -2.56 -0.35 1.47", "Se 2.32 -3.27 1.75", "Se 3.99 -0.37 1.75", "W -2.62 3.52 -0.08", "W -4.35 0.51 -0.08", "W 0.63 -2.36 0.13", "W 2.36 0.63 0.13", "W 0.77 3.48 0.00", "W -2.62 -2.41 0.00", "Se -4.27 2.47 -1.71", "Se -4.24 2.45 1.57", "Se 2.33 2.54 1.74", "Se -1.03 -3.29 1.73"], "next_states_found": [{"higher_by_eV": {"HSE06": 0.14}, "net_spin_μB": 2, "structure": "One Ni lies 0.17 Å along the normal and 0.66 Å sideways from a site of W, with 5 Se at 2.32 (×4) and 2.63 Å and 3 W at 2.82, 2.84 and 3.40 Å. From it, that site's other neighbours are 1 Se at 3.29 Å. One H lies 1.18 Å beyond the sheet's outer plane of atoms, leaning from its nearest atom, with 1 Se at 1.49 Å. The Ni and the H are 4.76 Å apart."}, {"higher_by_eV": {"HSE06": 0.16}, "net_spin_μB": 4, "structure": "One Ni lies 0.24 Å along the normal and 0.52 Å sideways from a site of W, with 5 Se at 2.40 (×2), 2.47 (×2) and 2.50 Å and 4 W at 2.90 (×2) and 3.41 (×2) Å. From it, that site's other neighbours are 1 Se at 3.25 Å. One H lies 1.18 Å beyond the sheet's outer plane of atoms, leaning from its nearest atom, with 1 Se at 1.49 Å. The Ni and the H are 4.73 Å apart."}]}, {"charge": -2, "method": "HSE06", "net_spin_μB": 1, "structure": "One Ni lies 0.19 Å along the normal and 0.67 Å sideways from a site of W, with 5 Se at 2.31 (×4) and 2.59 Å and 2 W at 2.83 Å. From it, that site's other neighbours are 1 Se at 3.27 Å. One H lies 1.16 Å beyond the sheet's outer plane of atoms, leaning from its nearest atom, with 1 Se at 1.49 Å. The Ni and the H are 4.74 Å apart.", "largest_moments_μB": ["Ni 0.50", "W 0.12", "W 0.12", "W 0.11", "W 0.11", "Se 0.09", "W -0.07"], "Bader_charges_e": ["Ni +0.39", "H -0.13"], "one_electron_levels_in_the_gap_eV": {"HSE06": ["0.70: up, filled, 63% on W, 34% on Se", "0.81: up, filled, 62% on W, 33% on Se, 5% on Ni", "1.01: up, filled, 46% on W, 44% on Se, 10% on Ni", "2.04: up, empty, 58% on Se, 29% on Ni, 13% on W", "0.70: down, filled, 64% on W, 34% on Se", "0.90: down, filled, 60% on W, 35% on Se, 5% on Ni", "2.04: down, empty, 43% on W, 36% on Se, 20% on Ni"], "r²SCAN+rVV10 with spin–orbit coupling": ["0.47: filled", "0.50: filled", "0.61: filled", "0.68: filled", "0.86: filled", "1.29 (×2): empty"]}, "charge_correction_eV": 2.96, "nearest_atoms": ["Ni -1.56 0.90 -0.19", "H 1.56 -0.90 2.89", "Se 0.70 -0.40 1.79", "Se 0.48 -0.28 -1.26", "Se -0.97 2.55 -1.70", "Se -2.57 -0.35 1.47", "Se -2.69 -0.44 -1.70", "Se -0.98 2.40 1.47", "Se 2.35 -3.28 1.75", "Se 4.02 -0.39 1.75", "W -2.66 3.51 -0.07", "W -4.37 0.55 -0.07", "W 0.69 -2.38 0.12", "W 2.40 0.59 0.12", "W 0.75 3.49 -0.01", "W -2.65 -2.39 -0.02", "Se -4.29 2.48 -1.72", "Se -4.27 2.46 1.58", "Se -1.03 -3.26 1.71", "Se 2.31 2.52 1.71"], "next_states_found": [{"higher_by_eV": {"HSE06": 0.05}, "net_spin_μB": 3, "structure": "One Ni lies 0.23 Å along the normal and 0.59 Å sideways from a site of W, with 5 Se at 2.40 (×2), 2.44, 2.47 and 2.52 Å and 3 W at 2.85, 2.88 and 3.38 Å. From it, that site's other neighbours are 1 Se at 3.25 Å. One H lies 1.17 Å beyond the sheet's outer plane of atoms, leaning from its nearest atom, with 1 Se at 1.49 Å. The Ni and the H are 4.73 Å apart."}, {"higher_by_eV": {"HSE06": 0.13}, "net_spin_μB": 1, "structure": "One Ni lies 0.24 Å along the normal and 0.60 Å sideways from a site of W, with 5 Se at 2.40 (×2), 2.45 (×2) and 2.51 Å and 3 W at 2.85, 2.88 and 3.38 Å. From it, that site's other neighbours are 1 Se at 3.27 Å. One H lies 1.17 Å beyond the sheet's outer plane of atoms, leaning from its nearest atom, with 1 Se at 1.49 Å. The Ni and the H are 4.74 Å apart. Its moments are opposed (a broken-symmetry state), so this isn't a true gap between multiplets."}]}], "lowest_neutral_shapes_of_the_search": [{"method": "r²SCAN+rVV10, roughly, in the small cell", "above_the_lowest_eV": 0.0, "net_spin_μB": 1, "structure": "One Ni lies 0.21 Å along the normal and 0.63 Å sideways from a site of W, with 5 Se at 2.33 (×4) and 2.49 Å and 3 W at 2.83, 2.87 and 3.41 Å. From it, that site's other neighbours are 1 Se at 3.30 Å. One H lies 1.19 Å beyond the sheet's outer plane of atoms, leaning from its nearest atom, with 1 Se at 1.49 Å. The Ni and the H are 4.78 Å apart."}, {"method": "r²SCAN+rVV10, roughly, in the small cell", "above_the_lowest_eV": 0.23, "net_spin_μB": 1, "structure": "One Ni lies 0.21 Å along the normal and 0.65 Å sideways from a site of W, with 5 Se at 2.31 (×2), 2.34 (×2) and 2.48 Å and 3 W at 2.83, 2.87 and 3.41 Å. From it, that site's other neighbours are 1 Se at 3.63 Å. One H lies 1.70 Å along the normal and 0.78 Å sideways from a site of W, with 1 Se at 1.48 Å. The Ni and the H are 2.42 Å apart."}, {"method": "r²SCAN+rVV10, roughly, in the small cell", "above_the_lowest_eV": 1.62, "net_spin_μB": 1, "structure": "One Ni lies 0.26 Å along the normal and 0.67 Å sideways from a site of W, with 5 Se at 2.32 (×3), 2.33 and 2.57 Å and 2 W at 2.80 and 2.82 Å. From it, that site's other neighbours are 1 Se at 3.47 Å. One H lies 0.26 Å beyond the sheet's outer plane of atoms, with 1 Se at 1.60 Å and 1 W at 1.96 Å. The Ni and the H are 3.15 Å apart."}, {"method": "r²SCAN+rVV10, roughly, in the small cell", "above_the_lowest_eV": 1.67, "net_spin_μB": 5, "structure": "One Ni lies 0.07 Å sideways from a site of W, with 6 Se at 2.48 (×2), 2.50 (×2) and 2.52 (×2) Å and 5 W at 3.29 (×2), 3.35 (×2) and 3.42 Å. One H lies 0.16 Å beyond the sheet's outer plane of atoms, bridging two atoms, with 1 Se at 1.63 Å and 1 W at 1.87 Å. The Ni and the H are 3.55 Å apart."}], "run_times": ["r²SCAN+rVV10 single point in our DFT code (48 atoms): 18 s on 4 vCPUs (AMD EPYC).", "r²SCAN+rVV10 rough relaxations of the search, up to eight in turn, in our DFT code, 16 runs (49 atoms): 204 to 2,152 s each on 4 vCPUs (AMD EPYC 9755).", "relaxations with a learned potential, and not DFT (49 atoms): 6 s on one shared H100.", "relaxations with the learned potential PET-MAD, and not DFT (49 atoms): 121 s on 16 vCPUs (AMD EPYC).", "r²SCAN+rVV10 single point in our DFT code, 7 runs (108 to 109 atoms): 47 to 224 s each on 16 vCPUs (AMD EPYC, AMD EPYC 9755, Intel Xeon 6975P-C).", "r²SCAN+rVV10 relaxation in our DFT code, 19 runs (109 atoms): 177 to 605 s each on 16 vCPUs (AMD EPYC 9755, Intel Xeon 6975P-C, Intel Xeon Platinum 8488C).", "HSE06 single point in our DFT code (108 atoms): 17 s on one H200.", "HSE06 relaxation in our DFT code, 21 runs (109 atoms): 16 to 61 s each on one H100.", "HSE06 search for a lower electronic state in our DFT code, 5 runs (109 atoms): 87 to 130 s each on one H100.", "r²SCAN+rVV10 search for a lower electronic state in our DFT code, 5 runs (109 atoms): 601 to 1,527 s each on 16 vCPUs (AMD EPYC 9755, Intel Xeon 6975P-C).", "screened hybrid single point in our DFT code (108 atoms): 36 s on one H200.", "screened hybrid single point with a search for a lower electronic state in our DFT code, 5 runs (109 atoms): 76 to 189 s each on one H100.", "rev-vdW-DF2 single point in our DFT code (108 atoms): 42 s on 16 vCPUs (AMD EPYC).", "rev-vdW-DF2 relaxation with a search for a lower electronic state in our DFT code, 5 runs (109 atoms): 213 to 623 s each on 16 vCPUs (Intel Xeon 6975P-C, Intel Xeon Platinum 8124M).", "r²SCAN+rVV10 spin–orbit single point in our DFT code (108 atoms): 15 s on one H200.", "r²SCAN+rVV10 spin–orbit single point with a search for a lower electronic state in our DFT code, 5 runs (109 atoms): 33 to 61 s each on one H100."]}